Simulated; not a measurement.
{"formula": "La(H2PO2)3·H2O", "space_group": "P-1", "property": "surface energy and band edges", "of": {"face": "(0 1 -1)", "termination": "H, with H at 0.89 Å, 2 H at 1.12 Å, P at 1.30 Å and O at 1.68 Å beneath it as cut"}, "method": {"name": "r²SCAN+rVV10 on a slab, with HSE06 for the band edges that are marked so", "program": "dft", "known_error": "In our tests on ten faces, ionisation energies were on average 0.4 eV off in HSE06 and 0.8 in r²SCAN, and up to 1.1 and 1.7 too low (MgO), and seven faces' affinities 0.3 and 0.4 eV off on average, and up to 0.9 and 1.2; the surface energy is untested."}, "notes": ["Layers, chains or molecules can stay where the learned potential left them, with forces under the limit, so the outer atoms' moves are unsure.", "The cut isn't flat, but goes round some atoms.", "The cut breaks only hydrogen bonds, 3.1 H···O (1.81 Å) per nm², for the two new faces together.", "The slab is bare and stoichiometric. A learned potential (PET-OMat) chose its cut and starting positions, from which r²SCAN+rVV10 relaxed it, with its middle held. A reconstruction may have been missed.", "The remaining notes are on the crystal's structure and ground state.", "The gap in r²SCAN+rVV10 is typically 20 to 30% too narrow, by our tests."], "caution": "Some of these results are doubtful; see the notes after them.", "values": {"surface_energy_J_per_m2": 0.18, "cleavage_energy_meV_per_A2": 22.4, "ionisation_energy_eV": 6.53, "electron_affinity_eV": 0.8, "ionisation_energy_hse06_eV": 7.2, "electron_affinity_hse06_eV": 0.31, "gap_at_face_eV": 5.74, "tensile_surface_stress_averaged_over_directions_N_per_m": 0.0, "outer_atoms_move_out_from_slab_middle_A": {"H": -0.03}}, "structure": {"cell": {"a": 7.145, "b": 7.957, "c": 8.731, "alpha": 109.88, "beta": 98.14, "gamma": 105.62}, "sites": [["La", "2i", 0.1554, 0.3156, 0.3743], ["H", "2i", 0.0575, 0.354, 0.8759], ["H", "2i", 0.1758, 0.9964, 0.5497], ["H", "2i", 0.1905, 0.792, 0.4672], ["H", "2i", 0.2276, 0.1691, 0.9146], ["H", "2i", 0.3537, 0.6525, 0.9204], ["H", "2i", 0.3702, 0.8848, 0.8314], ["H", "2i", 0.4486, 0.5672, 0.1255], ["H", "2i", 0.4529, 0.8622, 0.2522], ["P", "2i", 0.0345, 0.187, 0.9064], ["P", "2i", 0.3509, 0.6914, 0.7744], ["P", "2i", 0.4668, 0.7039, 0.2859], ["O", "2i", -0.0075, 0.221, 0.0774], ["O", "2i", 0.1353, 0.8692, 0.5502], ["O", "2i", 0.1167, 0.9783, 0.2432], ["O", "2i", 0.1485, 0.5703, 0.6482], ["O", "2i", 0.2865, 0.6322, 0.3477], ["O", "2i", 0.3252, 0.2419, 0.6037], ["O", "2i", 0.4712, 0.3391, 0.291]], "relaxed_in": "r²SCAN+rVV10", "starting_structure": "a calculated one from the Materials Project", "slab": {"atoms": 114, "thickness_A": 20.3, "surface_cell": {"a": 7.14, "b": 9.61, "gamma": 69.4}}}, "ground_state": {"method": "r²SCAN+rVV10", "program": "dft", "energy_above_hull_meV_per_atom": 54, "magnetic_order": "none"}, "notes_on_the_results": {"notes": ["Relaxing moves H atoms by up to 1.3 Å, so the values are of a face that has rearranged, and may no longer end as it was cut."]}, "run_times": {"this_property": ["The learned potential PET-OMat, first guess at the structure, which DFT may not use (38 atoms): 16 s on 4 vCPUs (Intel Xeon).", "The learned potential PET-OMat, screening and relaxations of candidate slabs, 4 runs: from 3.8 min (at most 128 atoms, 1 face) to 27 min (at most 128 atoms, 13 faces) on 16 vCPUs, summing to 44 min.", "r²SCAN+rVV10 relaxation in a fixed cell, 6 runs (cell with vacuum): from 26 s (76 atoms, 4 k-points, 9 steps) to 2.9 min (114 atoms, 6 k-points, 9 steps) on 16 vCPUs, summing to 6.7 min.", "r²SCAN+rVV10 single point, 12 runs: from 9 s (38 atoms, 36 k-points) to 47 s (76 atoms, 9 k-points, cell with vacuum) on 16 vCPUs, summing to 4.5 min.", "r²SCAN+rVV10 single point with band energies, 5 runs: from 6 s (38 atoms, 12 k-points, bands at 1 k-point) to 67 s (114 atoms, 9 k-points, bands at 17 k-points, cell with vacuum) on 16 vCPUs (AMD EPYC), summing to 3.1 min.", "HSE06 single point with band energies (38 atoms, 12 k-points, bands at 3 k-points): 23 s on 16 vCPUs (AMD EPYC).", "HSE06 single point, 3 runs (76 atoms, 4 k-points, cell with vacuum): 50 to 72 s each on 16 vCPUs, summing to 3.2 min.", "Together these used 16 vCPU-hours.", "These runs were for 3 cuts of its faces together."]}}